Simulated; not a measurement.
{"formula": "Tm5Sb3", "space_group": "P6_3/mcm", "property": "plasma frequency and Fermi velocity", "method": {"name": "r²SCAN+rVV10", "program": "Our DFT code and BoltzTraP2 26.3.1", "known_error": "In our tests on 28 metals, its plasma frequencies missed the measured ones by 13% in the median and were mostly too high, most of all in the magnets Fe and FeSn, at 1.7 and 2.6 times the measured."}, "notes": ["BoltzTraP2 interpolated the bands from 2002 irreducible k-points. The sums over the Fermi surface are at 300 K, without spin–orbit coupling. The plasma frequency is Drude's, unscreened. All electrons are taken to have one mean free path λ, which isn't calculated. Correlations that make electrons heavier are left out.", "These are the figures of the magnetic order that is given, and can change much with that order.", "The remaining notes are on the crystal's structure and ground state.", "Tm is calculated as trivalent, with its 4f electrons held in the core, so their moment and levels are left out. Its PAW file is pslibrary's, regenerated with an added f projector that was set by agreement with VASP.", "The ground state's values with spin–orbit coupling are our DFT code's without it, plus the changes that VASP finds in r²SCAN, since our DFT code can't add it with our PAW files that hold 4f electrons in the core."], "caution": "The crystal's structure or ground state is in some doubt; see the notes after the results.", "structure": {"cell": {"a": 8.779, "c": 6.148}, "sites": [["Tm", "4d", "1/3", "2/3", 0], ["Tm", "6g", 0.2468, 0, 0.25], ["Sb", "6g", 0.6117, 0, 0.25]], "relaxed_in": "r²SCAN+rVV10", "starting_structure": "a calculated one from the Materials Project"}, "values": {"plasma_frequency_eV": 2.8, "rms_fermi_velocity_1e5_m_per_s": 3.36, "resistivity_times_mean_free_path_1e-16_ohm_m2": 23.4, "lowest_plasma_frequency_eV": 2.32, "highest_plasma_frequency_eV": 3.56, "resistivity_times_mean_free_path_along_best_axis_1e-16_ohm_m2": 15.7, "resistivity_times_mean_free_path_along_worst_axis_1e-16_ohm_m2": 31.0, "spin_polarisation_of_current_percent": 11}, "ground_state": {"method": "r²SCAN+rVV10", "program": "our DFT code", "energy_above_hull_meV_per_atom": 0, "magnetic_order_without_4f_moments": "ferromagnetic", "kind_of_order_is_decided_in_this_method": false}, "notes_on_the_results": {"notes": ["The plasma frequency is 2.32 eV in the ab plane and 3.56 along c, with a root mean square of 2.80.", "The resistivity times λ is 31.0 × 10⁻¹⁶ Ω m² in the ab plane and 15.7 along c, with a harmonic mean of 23.4.", "The mean plasma frequency is 2.09 eV for the majority spin and 1.86 eV for the minority spin, which add in squares. In these sums the two spins have 0.31 and 0.37 states per eV and atom, with root-mean-square velocities of 3.74 and 3.02 × 10⁵ m/s. With one relaxation time, the current's spin polarisation is 11%, in favour of the majority spin.", "The remaining notes are on the crystal's structure and ground state.", "The magnetic order is undecided, since a rougher run with opposed spins, which are slight within the atomic spheres, ended near or below parallel spins and wasn't followed up. DFT often gives a metal weak moments, outside its 4f shells, that the real one lacks, so this one's may not be real. In the real crystal, ordered 4f spins can induce such weak moments, and set their order."]}, "run_times": {"this_property": ["Our DFT code, r²SCAN+rVV10 single point with band energies, 14 runs (16 atoms, 288 k-points, spin-polarised): from 41 s (bands at 30 k-points) to 2.4 min (bands at 320 k-points) on 16 vCPUs, summing to 23 min.", "BoltzTraP2, band interpolation and Boltzmann transport, 6 runs (16 atoms, 16 bands): from 4 s (30 irreducible k-points) to 48 s (2,002 irreducible k-points) on 4 vCPUs (AMD EPYC), summing to 79 s.", "Together these used 6.2 vCPU-hours."]}}